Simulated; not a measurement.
{"formula": "RbAcMnSe3", "space_group": "P2_1/m", "property": "relaxed structure and formation energy", "method": {"name": "r²SCAN+rVV10", "program": "dft", "known_error": "On compounds with a large volume per atom in our tests, it missed measured formation enthalpies by 0.06 eV per atom and volumes by 1.7% on average."}, "notes": ["A learned potential took the relaxation's first steps, and DFT finished it. No distortion of lower symmetry was looked for, except any that an order of spins or orbitals brings, so the crystal may be unstable against one.", "The values with spin–orbit coupling rest on a further run, with no atom moved and the spins started along c. All the others leave it out.", "The hull is built from a list of measured and predicted phases of these elements, in the same method. Most of those were relaxed by a learned potential and then loosely by DFT, which in a few left the potential's cell as it was.", "In our tests the cohesive energies of 22 transition metals missed by 0.4 eV per atom on average, and a compound carries its elements' errors in proportion.", "A label such as Se1 counts that element's sites, in the structure's order.", "Our list of phases has no other structure of this formula, so none was compared.", "Actinium has no stable isotope, so this crystal is radioactive.", "Without a U, the gap in r²SCAN+rVV10 of a compound with moments on an open d shell can be several times too narrow.", "r²SCAN+rVV10 can choose the wrong magnetic order, or give one to a crystal that really has none."], "values": {"formation_energy_eV_per_atom": -1.669, "energy_above_hull_meV_per_atom": 65, "cohesive_energy_eV_per_atom": 4.37, "band_gap_eV": 2.16, "gap_is_direct": false, "least_direct_gap_eV": 2.61, "density_g_per_cm3": 4.89, "volume_Å3_per_atom": 34.19, "magnetic_order": "antiferromagnetic", "kind_of_order_is_decided_in_this_method": true, "net_moment_μB_per_formula_unit": 0.0, "formation_energy_with_spin_orbit_eV_per_atom": -1.667, "band_gap_with_spin_orbit_eV": 2.15, "dimensions_of_bonding": 3, "is_polar": false, "nearest_neighbours_Å": {"Mn–Se": 2.48, "Ac–Se": 3.07, "Rb–Se": 3.47}, "neighbours": {"Rb": "7 Se at 3.47 to 3.69 Å", "Mn": "4 Se (1 at 2.48, 1 at 2.50 and 2 at 2.61 Å) and 2 Mn at 3.07 Å [MnSe₄ tetrahedron, angles 106 to 116°]", "Ac": "6 Se (3 at 3.07, 2 at 3.11 and 1 at 3.24 Å) [AcSe₆ octahedron, angles 81 to 99°]", "Se1": "1 Mn at 2.48 Å, 2 Ac at 3.11 Å and 3 Rb (1 at 3.54 and 2 at 3.55 Å)", "Se2": "3 Ac at 3.07 Å and 2 Rb at 3.47 Å", "Se3": "3 Mn (1 at 2.50 and 2 at 2.61 Å), 1 Ac at 3.24 Å and 2 Rb at 3.69 Å"}, "shortest_distances_of_other_pairs_Å": {"Mn–Ac": 3.82}, "lowest_mixture_of_other_formulas": [{"formula": "Rb2Mn3Se4", "space_group": "Ibam", "share_of_atoms": 0.5, "formation_energy_eV_per_atom": -1.199, "structure_is_from": "the Materials Project"}, {"formula": "RbAc5Se8", "space_group": "I-4", "share_of_atoms": 0.389, "formation_energy_eV_per_atom": -2.32, "structure_is_from": "Alexandria"}, {"formula": "RbAcSe2", "space_group": "R-3m", "share_of_atoms": 0.111, "formation_energy_eV_per_atom": -2.092, "structure_is_by_analogy": true}], "energy_above_that_mixture_meV_per_atom": 65}, "structure": {"cell": {"a": 9.607, "b": 4.436, "c": 9.857, "beta": 102.46}, "sites": [["Rb", "2e", 0.1815, 0.25, 0.2181], ["Mn", "2e", 0.0781, 0.25, 0.5943], ["Ac", "2e", 0.6614, 0.25, 0.1562], ["Se", "2e", 0.1133, 0.25, 0.8506], ["Se", "2e", 0.5587, 0.25, 0.8389], ["Se", "2e", 0.8181, 0.25, 0.4823]], "relaxed_in": "r²SCAN+rVV10", "before_relaxation": {"source": "a calculated one from the Alexandria database", "space_group": "P2_1/m", "cell": {"a": 9.734, "b": 4.505, "c": 10.19, "beta": 103.96}, "sites": [["Rb", "2e", 0.1871, 0.25, 0.2204], ["Mn", "2e", 0.0834, 0.25, 0.6018], ["Ac", "2e", 0.6622, 0.25, 0.1549], ["Se", "2e", 0.1147, 0.25, 0.8497], ["Se", "2e", 0.5546, 0.25, 0.8442], ["Se", "2e", 0.8187, 0.25, 0.4756]]}}, "notes_on_the_results": {"notes": ["Through its 4 Se, Mn shares edges with 2 Mn and 2 Ac, and corners with 2 Mn (Mn–Se–Mn 116°) and 1 Ac. Through its 6 Se, Ac shares edges with 2 Mn and 4 Ac, and a corner with 1 Mn. That count leaves out Rb.", "The formation energy is relative to bcc Rb, antiferromagnetic δ-Mn (lower in r²SCAN+rVV10 than its usual form), fcc Ac and trigonal Se.", "The band gap is indirect, from the zone-boundary point k = (0.5, 0, 0) to the zone-boundary point k = (0, 0.5, 0). The least direct gap lies at the zone-boundary point k = (0, 0.5, 0). Here k is in the reciprocal axes of the conventional cell."]}, "run_times": {"relaxation_and_ground_state": ["The learned potential PET-OMat, first guess at the structure, which DFT may not use (12 atoms): 11 s on 4 vCPUs (AMD EPYC).", "r²SCAN+rVV10 single point, 5 runs (12 atoms, spin-polarised): from 38 s (16 k-points, light settings) to 2.0 min (30 k-points) on 4 vCPUs (Intel Xeon), summing to 6.1 min.", "r²SCAN+rVV10 single point, 9 runs (spin-polarised): from 25 s to 82 s (both of those: 24 atoms, 8 k-points, light settings) on 16 vCPUs (Intel Xeon), summing to 7.5 min.", "r²SCAN+rVV10 relaxation, 2 runs (12 atoms, 30 k-points, spin-polarised): 2.6 min (7 steps) and 6.6 min (11 steps) on 16 vCPUs (Intel Xeon).", "r²SCAN+rVV10 single point with band energies, 3 runs (12 atoms, spin-polarised): from 84 s (16 k-points, bands at 11 k-points) to 3.7 min (90 k-points, bands at 70 k-points) on 16 vCPUs (Intel Xeon), summing to 7.2 min.", "r²SCAN+rVV10+SOC single point with band energies (12 atoms, 16 k-points, bands at 11 k-points): 4.9 min on 16 vCPUs (Intel Xeon).", "Together these used 8.1 vCPU-hours."]}}